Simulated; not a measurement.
{"formula": "Zr2FeCo6", "space_group": "C2/m", "property": "plasma frequency and Fermi velocity", "method": {"name": "r²SCAN", "program": "The DFT code and BoltzTraP2 26.3.1", "known_error": "In our tests on 28 metals, its plasma frequencies missed the measured ones by 13% in the median and were mostly too high, most of all in the magnets Fe and FeSn, at 1.7 and 2.6 times the measured."}, "notes": ["BoltzTraP2 interpolated the bands from 1256 irreducible k-points. The sums over the Fermi surface are at 300 K, without spin–orbit coupling. The plasma frequency is Drude's, unscreened. All electrons are taken to have one mean free path λ, which isn't calculated. Correlations that make electrons heavier are left out.", "These are the figures of the magnetic order that is given, and can change much with that order.", "The remaining notes are on the crystal's structure and ground state.", "r²SCAN puts the magnetic metals Cr, Fe and Co too low in energy beside many of their compounds, so one that has been made can seem unstable, most of all where that element is among its competing phases.", "r²SCAN can give a metal moments that are too large, or that the real one lacks, and can choose the wrong order."], "structure": {"cell": {"a": 4.776, "b": 8.157, "c": 6.335, "beta": 105.35}, "sites": [["Zr", "4i", 0.4048, 0, 0.7328], ["Fe", "2a", 0, 0, 0], ["Co", "4e", 0.25, 0.25, 0], ["Co", "8j", 0.1205, 0.1662, 0.3474]], "relaxed_in": "r²SCAN", "starting_structure": "a calculated one, made by putting other elements into a structure from the Materials Project or the Crystallography Open Database and relaxing it with the learned potential PET-OMat"}, "values": {"plasma_frequency_eV": 3.01, "rms_fermi_velocity_1e5_m_per_s": 2.45, "resistivity_times_mean_free_path_1e-16_ohm_m2": 16.3, "lowest_plasma_frequency_eV": 2.53, "highest_plasma_frequency_eV": 3.34, "resistivity_times_mean_free_path_along_best_axis_1e-16_ohm_m2": 14.6, "resistivity_times_mean_free_path_along_worst_axis_1e-16_ohm_m2": 19.2, "spin_polarisation_of_current_percent": 49}, "ground_state": {"method": "r²SCAN", "program": "dft", "energy_above_hull_meV_per_atom": 73, "magnetic_order": "ferromagnetic"}, "notes_on_the_results": {"notes": ["The plasma frequency is 3.34 eV at 2° from [101], 3.09 at 19° from [10−1] and 2.53 along b, with a root mean square of 3.01.", "The resistivity times λ is 14.6 × 10⁻¹⁶ Ω m² at 19° from the normal to the bc plane, 15.8 at 19° from c and 19.2 along b, with a harmonic mean of 16.3.", "The mean plasma frequency is 2.60 eV for the majority spin and 1.51 eV for the minority spin, which add in squares. In these sums the two spins have 0.22 and 0.54 states per eV and atom, with root-mean-square velocities of 3.94 and 1.46 × 10⁵ m/s. With one relaxation time, the current's spin polarisation is 49%, in favour of the majority spin."]}, "run_times": {"this_property": ["r²SCAN single point with band energies, 8 runs (9 atoms, 756 k-points, spin-polarised): from 29 s (bands at 245 k-points) to 49 s (bands at 320 k-points) on 16 vCPUs (AMD EPYC), summing to 4.9 min.", "BoltzTraP2, band interpolation and Boltzmann transport, 3 runs (9 atoms): from 7 s (17 bands, 172 irreducible k-points) to 10 s (17 bands, 1,256 irreducible k-points) on 4 vCPUs (AMD EPYC), summing to 25 s.", "Together these used 80 vCPU-minutes."]}}